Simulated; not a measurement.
{"formula": "Sr6Au2N", "space_group": "P2_1/c", "property": "band gap", "method": {"name": "HSE06, without phonons or spin–orbit coupling", "program": "dft", "known_error": "In our tests HSE06 closed several narrow gaps, of up to 0.3 eV, and an optical one of 0.75 eV. A zero can also be false where the real crystal has a lower symmetry."}, "notes": ["The calculation keeps the crystal's symmetry, so it could miss a gap that needs orbitals or charges to order, or atoms to pair."], "structure": {"cell": {"a": 7.289, "b": 8.057, "c": 12.506, "beta": 124.14}, "sites": [["Sr", "4e", 0.1138, 0.0351, 0.2342], ["Sr", "4e", 0.2128, 0.7109, 0.0593], ["Sr", "4e", 0.3533, 0.1615, 0.0566], ["Au", "4e", 0.2907, 0.1017, 0.7528], ["N", "2a", 0, 0, 0]], "relaxed_in": "r²SCAN", "starting_structure": "a calculated one from the Alexandria database"}, "values": {"band_gap_eV": 0.0, "band_gap_with_spin_orbit_eV": null}, "ground_state": {"method": "r²SCAN", "program": "dft", "energy_above_hull_meV_per_atom": 7, "band_gap_eV": 0.0, "band_gap_with_spin_orbit_eV": 0.0, "magnetic_order": "none"}, "notes_on_the_results": {"notes": ["HSE06 with spin–orbit coupling wasn't run, since so plain a metal would have no gap with it either."]}, "run_times": {"this_property": ["HSE06 single point with band energies (18 atoms, 24 k-points, bands at 11 k-points): 43 s on 32 vCPUs (AMD EPYC)."]}}